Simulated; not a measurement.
{"formula": "CaMgO2", "space_group": "Pnma", "property": "band gap", "method": {"name": "HSE06, without phonons or spin–orbit coupling, but for the values that name the coupling", "program": "dft", "known_error": "In our tests on four oxides of alkali or alkaline-earth metals to which it gave over 4 eV, HSE06 was 1.0 to 1.7 eV narrower than the measured band gap."}, "notes": ["In hindsight, the tests on four oxides probably overstate HSE06's error by about a fifth, since for Li₂O and CaO they set its indirect gap against a measured one that is probably direct. With its direct gaps for those two, HSE06 is about 0.8 to 1.35 eV too narrow."], "values": {"band_gap_eV": 4.98, "gap_type": "direct", "valence_top_at": "Γ", "conduction_bottom_at": "Γ", "least_direct_gap_eV": 4.98, "band_gap_with_spin_orbit_eV": 4.98}, "structure": {"cell": {"a": 5.503, "b": 3.222, "c": 10.611}, "sites": [["Ca", "4c", 0.095, 0.25, 0.1413], ["Mg", "4c", 0.4057, 0.25, 0.8918], ["O", "4c", 0.1436, 0.25, 0.7526], ["O", "4c", 0.223, 0.25, 0.4856]], "relaxed_in": "r²SCAN", "starting_structure": "a calculated one from the Open Quantum Materials Database"}, "ground_state": {"method": "r²SCAN", "program": "dft", "energy_above_hull_meV_per_atom": 102, "band_gap_eV": 4.07, "magnetic_order": "none"}, "notes_on_the_results": {"notes": ["Spin–orbit coupling doesn't change the gap in r²SCAN on this structure, and so is taken not to change HSE06's."]}, "run_times": {"this_property": ["HSE06 single point with band energies (16 atoms, 30 k-points, bands at 3 k-points): 14 s on 16 vCPUs (AMD EPYC).", "r²SCAN+SOC single point with band energies (16 atoms, 60 k-points, with a search for the band edges over many further k-points): 12 s on 16 vCPUs (AMD EPYC).", "Together these used 6.9 vCPU-minutes.", "Of these, the runs added for a study of the band edges with spin–orbit coupling (methods run: r²SCAN+SOC) used 3.2 vCPU-minutes.", "A calculation may also rest on runs that weren't added for it."]}}